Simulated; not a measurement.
{"formula": "As", "space_group": "R-3m", "property": "the elastic constants, and the bulk, shear and Young's moduli", "method": {"name": "small strains, starting from the crystal as relaxed in RPBE", "program": "our DFT code", "run_in": "RPBE", "as_run": ["Our DFT code strained the relaxed crystal, in RPBE."], "by_quantity": ["elastic constant C₁₁, elastic constant C₁₂, elastic constant C₁₃, elastic constant C₃₃, elastic constant C₄₄, elastic constant C₆₆: RPBE; from a calculation that gave no moduli"], "in_general": "The cell is strained slightly along each independent direction, its atoms are relaxed, and the elastic constants are read from the stresses, in the ground state's own method and magnetic order. The moduli are Hill's means for a dense polycrystal at 0 K. They say how a perfect crystal gives at first, and nothing of when it yields or breaks. Our DFT code, VASP or ABINIT gives the forces and stresses, and our own scripts fit the constants to them. Outside our DFT code they also relax the atoms, and they correct VASP's stress for its cutoff."}, "notes": ["Our DFT code strained the relaxed crystal, in RPBE."], "caution": "Some of these results are doubtful; see the notes after them.", "values": {"bulk_modulus_in_GPa": null, "shear_modulus_in_GPa": null, "Young's_modulus_in_GPa": null}, "structure": {"cell": {"a": 3.647, "c": 21.564}, "sites": [["As", "6c", 0, 0, 0.1989]], "relaxed_in": "RPBE", "starting_structure": "a measured one from the Crystallography Open Database"}, "notes_on_the_results": {"notes": ["Elastic constants in GPa (atoms relaxed under strains of about 1%, x along a and y in the plane of a and b): C₁₁ = 69.0, C₁₂ = 12.2, C₁₃ = 0.2, C₃₃ = 0.4, C₄₄ = 0.2, C₁₄ = 0.0.", "Hill's mean would give a bulk modulus of 9.3 GPa and a shear modulus of 7.2 GPa. Those may be far off, and don't count as results, since the strain ε₃ costs too little to tell whether the crystal is mechanically stable."], "on_the_method": {"caveats": ["Its layers, chains or molecules are all but unbound in this functional, so its volume probably depends on where the relaxation stopped."]}}, "run_times": {"this_calculation": ["Our DFT code, RPBE relaxation in a fixed cell for the elastic constants, 4 runs (2 atoms, 256 k-points): from 4 s to 14 s (both of those: 4 steps) on 4 vCPUs, summing to 36 s."]}}